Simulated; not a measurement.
{"formula": "Ca2YbSb2", "space_group": "P-3m1", "property": "Bader charges", "method": {"name": "r²SCAN+rVV10, with Bader's analysis of the density", "program": "our DFT code", "known_error": "In our tests on over 100 crystals, our DFT code's and VASP's mean charges of an element differed by 0.01 e in the median, and by about 0.3 e at most, in perchlorates, where our DFT code's match a calculation with all the electrons."}, "notes": ["A Bader charge is not an oxidation state: in a salt it's usually smaller, and in an alloy it also counts how the atoms share the space.", "Our own script averages the atoms' charges, and gives any maximum of the density on a bond between two like atoms of a non-metal or metalloid to those atoms.", "The values leave out spin–orbit coupling.", "The remaining notes are on the crystal's structure and ground state.", "r²SCAN binds trivalent Yb too weakly, by about 0.6 eV for each Yb atom beyond its usual error, and divalent YbCl₂ by 0.4, in our tests against measurement.", "r²SCAN puts ytterbium's filled 4f states too high, so the real gap may be much wider than r²SCAN's.", "With spin–orbit coupling a gap in r²SCAN+rVV10 is usually too narrow, so it needn't be nearer the real one than the gap without."], "values": {"mean_charges_e": {"Ca": 1.37, "Yb": 1.36, "Sb": -2.05}, "mean_basin_volumes_Å3": {"Ca": 16.3, "Yb": 20.4, "Sb": 55.1}}, "structure": {"cell": {"a": 5.091, "c": 7.269}, "sites": [["Ca", "2d", "1/3", "2/3", 0.3362], ["Yb", "1a", 0, 0, 0], ["Sb", "2d", "1/3", "2/3", 0.7833]], "relaxed_in": "r²SCAN+rVV10", "starting_structure": "a guess, made by putting other elements into another crystal's structure, and relaxing or resizing it with learned potentials"}, "ground_state": {"method": "r²SCAN+rVV10", "program": "our DFT code", "energy_above_hull_meV_per_atom": 87, "magnetic_order": "none"}, "notes_on_the_results": {"notes": ["The remaining notes are on the crystal's structure and ground state.", "Spin–orbit coupling takes the ground state's density of states at the Fermi level from 0.00 to 4.69 per eV per atom."]}, "run_times": {"this_property": ["Our DFT code, r²SCAN+rVV10 single point with Bader charges (5 atoms, 288 k-points): 13 s on 4 vCPUs (AMD EPYC)."]}}